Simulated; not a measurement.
{"formula": "LaInO3", "space_group": "Pnma", "property": "barrier to an ion's migration", "of": {"ion": "O", "charge": -2, "mechanism": "vacancy", "path": "the easiest"}, "method": {"name": "r²SCAN in a supercell, on paths from nudged elastic bands in the learned potential PET-OMat", "program": "The DFT code, with UPET 0.3.1 and ASE 3.30 for the paths", "known_error": "For doubly charged ions in crystals without moments we have compared only four barriers with measurements, which plain r²SCAN missed by 0.1 to 0.3 eV, three of them too low."}, "notes": ["The barrier is the least energy, above the lowest form of one isolated vacancy, at which the hops that were found join into an endless path. The energy to make the vacancy, its binding to other defects, and zero-point motion are left out.", "The potential's own values come from structures that the learned potential PET-OMat relaxed and DFT didn't. The potential was trained on PBE, and has no notion of charge.", "Within one search, any second potential only recalculates the energies, with no atom moved, and its figures aren't given here.", "An element's sites are numbered in the order in which the structure lists them.", "The search follows a limited number of forms and hops, and can miss a lower path.", "Fixed settings of the search for hops, unless a run says otherwise: BFGS relaxes the defect's forms to 0.015 eV/Å or for 150 steps, whichever comes first. A band starts with 5 to 9 images between its ends, and has springs of 1 eV/Å² and the improved tangent. FIRE moves it to 0.3 eV/Å or for 25 steps, and then, with its top image climbing and looser limits for the others, to 0.04 eV/Å or for 80 steps. A band that passes a resting place is split there. A top image that hasn't settled is then moved on its own, by BFGS. A hop is given up if its ends relax to other places, if over 0.12 eV/Å is left on its top image, or if an atom jumps over 2.2 Å between images. In a larger cell BFGS relaxes each form and saddle to 0.01 eV/Å or for 110 steps, with a saddle kept from moving along its band. Any band still running 120 minutes into the search is stopped, and so is any relaxation at 180 minutes.", "Fixed settings of DFT's correction of a hop: it takes up to 10 quasi-Newton steps, which start from the potential's force constants and move no atom over 0.2 Å. They end once the next is predicted to change the energy by under 0.02 eV, or 0.06 after the last that is allowed, and that change is added. A saddle whose first forces reach 0.15 eV/Å (rms) is also tested by a step off it, if any step is left.", "The remaining notes are on the crystal's structure and ground state.", "The gap in r²SCAN is typically 20 to 30% too narrow, by our tests."], "caution": "Some of these results are doubtful; see the notes after them.", "values": {"barrier_eV": 0.54, "path_crosses_the_crystal": "in the bc plane", "hops_calculated_in_DFT": [{"between": "O1 and O2", "length_Å": 3.02, "saddle_above_the_lowest_form_eV": 0.53}, {"between": "O1 and O2", "length_Å": 3.0, "saddle_above_the_lowest_form_eV": 0.54}, {"between": "O2 and O2", "length_Å": 3.09, "saddle_above_the_lowest_form_eV": 0.54}, {"between": "O2 and O2", "length_Å": 3.04, "direction": "in the ac plane", "saddle_above_the_lowest_form_eV": 0.56}], "energy_above_the_lowest_form_eV": {"O1": 0.0, "O2": 0.01}, "neighbours_of_the_moving_ion": {"at_the_limiting_saddle": "1 In at 2.03 Å and 2 La at 2.33 to 2.40 Å", "nearest_other_atom_there": "O at 2.73 Å", "nearest_In_there_had_they_not_moved": "1.91 Å", "nearest_In_when_it_is_on_its_lattice_site": "2 at 2.17 Å"}, "by_the_learned_potential_alone": {"barrier_without_size_correction_eV": 0.63, "energies_along_the_limiting_hop_without_size_correction_eV": [0.03, 0.2, 0.58, 0.71, 0.53, 0.26, 0.0], "limiting_hop_bows_by_Å": 0.4}}, "structure": {"cell": {"a": 5.949, "b": 8.252, "c": 5.734}, "sites": [["La", "4c", 0.0533, 0.25, 0.4845], ["In", "4a", 0, 0, 0], ["O", "4c", 0.4552, 0.25, 0.6129], ["O", "8d", 0.1984, 0.5598, 0.6961]], "relaxed_in": "r²SCAN", "starting_structure": "a measured one from the Crystallography Open Database"}, "ground_state": {"method": "r²SCAN", "program": "dft", "energy_above_hull_meV_per_atom": 0, "magnetic_order": "none"}, "notes_on_the_results": {"notes": ["The supercell has 80 atoms and repeats every 11.5 Å, with the crystal's lattice held. The vacancy is made by removing O²⁻, against a uniform background charge, so no polaron goes with it. PET-MAD was tried first, but didn't reach the saddle of a hop that might decide the barrier.", "As the potential relaxes it in this supercell, without DFT, the vacancy is lowest at O2. It is 0.02 eV higher at O1.", "The barrier isn't corrected for the strain between the defect and its periodic copies, which is often worth 0.1 eV. The potential's correction, from a cell of 320 atoms (16.5 Å), wasn't applied, since its energies, on structures that it relaxed and DFT didn't, shift there against each other by up to 0.15 eV, which is more than strain would explain, so the cell's size may matter more than usual. By a sum over point charges, the charge's interaction with its copies makes the barrier too high by about 0.5 eV divided by the static permittivity, which wasn't calculated.", "On the potential's vacancy and saddle, r²SCAN found forces of 0.33 eV/Å (rms). Relaxing them in r²SCAN moved atoms by up to 0.19 Å. That took 2 steps for the vacancy and 1 step for the saddle.", "No barrier is given for all three directions, since one candidate hop's saddle wasn't reached or wasn't sought, and the learned potential's rough energy halfway along it leaves open that this hop gives a lower path.", "The remaining notes are on the crystal's structure and ground state.", "Only estimates put some other structures of this formula higher, so one may still be lower. They rest partly on a stored DFT result in the DFT code's r²SCAN, and partly on structures that a learned potential relaxed, and DFT didn't."]}, "run_times": {"this_property": ["The learned potential PET-MAD, relaxations and nudged elastic bands for a vacancy's hops (79 atoms, at least 7 paths, minima and saddles relaxed again with 319 atoms): 17 min on 16 vCPUs (AMD EPYC).", "The learned potential PET-OMat, relaxations and nudged elastic bands for a vacancy's hops (79 atoms, at least 9 paths, minima and saddles relaxed again with 319 atoms): 6.9 min on 16 vCPUs (AMD EPYC).", "The learned potential PET-OMat, finite-difference Hessian to precondition DFT's steps, 6 runs (79 atoms): 45 to 57 s each on 4 vCPUs (Intel Xeon), summing to 5.0 min.", "r²SCAN single point, 14 runs (79 atoms, 1 k-point, charged cell): 52 to 65 s each on 4 vCPUs (AMD EPYC), summing to 13 min.", "Together these used 7.5 vCPU-hours."]}}